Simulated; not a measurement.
{"property": "adsorption energy", "adsorbate": "SiMe3Cl", "adsorbate_name": "chlorotrimethylsilane", "adsorbate_formula": "C3H9ClSi", "surface": "bare RuAl(110)", "series": ["Adsorption of trimethylsilyl compounds, Me3SiX, on bare RuAl(110), changing the group X", "Adsorption of the methylchlorosilanes on bare RuAl(110), changing the number of Cl", "Adsorption of SiMe3Cl on bare silicides and aluminides, changing the compound"], "definition": "The energy of the slab with one adsorbate, less those of the relaxed clean slab and the free adsorbate, so that a negative one means binding. It has no zero-point, thermal or spin–orbit term.", "method": "Plane-wave PAW DFT, with a dipole correction and Gaussian smearing of 0.2 eV, extrapolated to none. r²SCAN+rVV10 relaxed the slabs at a cutoff of 570 eV with a shifted 2×2 mesh, and their energies are single points with a Γ-centred 3×3 mesh. rev-vdW-DF2 and vdW-DF2 each relaxed the lowest structure and its references again, with no search of its own (so a looser form may be lower in it) and with the slab scaled to its own lattice, at 510 eV (570 for vdW-DF2). The free adsorbate is in a box, at Γ with 0.01 eV of smearing, relaxed from a conformer that the learned potential OrbMol chose. The DFT code's cutoffs are the middle of a smooth edge, and its single points have its search for lower electronic states. The slab's runs have no spin, though r²SCAN+rVV10 would lower the clean one's free energy at this smearing by 0.04 eV by making it magnetic, which is probably an artefact.", "slab": "The slab was cut from the bulk crystal, with 4 atomic layers. The lowest 2 are held at the bulk's places. Its cell has 32 Ru and 32 Al, and one adsorbate on one side, which is 1.00 per nm².", "search": "The learned potential PET-MAD with D3 and another learned potential proposed poses from 240 starts and 48 further moves. DFT took a few steps in 11 trials, and went on to relax 5. The search was for the whole molecule, and didn't look for its reactions, whose products may lie much lower. Starts were put in contact, so a barrier may lie between the gas and a structure here.", "known_errors": "Against 16 measured energies of NH₃ and small organic molecules on Cu, Ag, Au and Pt, r²SCAN+rVV10 failed our check. It missed them by 0.22 eV on average (31% of their mean), always binding too strongly, and changes between like cases by 0.22 eV (42%). The other methods' errors in the energies were 11% in rev-vdW-DF2, 34% in vdW-DF2 and 55% in RPBE (4 cases). None of those adsorbates had Cl or Si. Against the RPA on its own structures, on Cu, Ru, Mo and TiN, r²SCAN+rVV10 bound molecules more strongly by 0.42 eV on average (44%, in 38 cases), and atoms and radicals by 0.45 eV (12%, in 17). rev-vdW-DF2 did so by 21% and 13%. In 70 random cases, two searches that were at least as thorough as this one differed by over 0.05 eV in five (by up to 1.2 eV, or about 50%), and in a sixth only one of them found a minimum with the molecule whole. So a lower structure is missed in a few per cent or more. In 25 cases, 1.3 to 2 times the area moved the energy by 0.02 eV on average (1%), and 0.19 at most. On ten metallic faces two more held layers moved CO's and O's energies by 0.06 eV on average (2%), and by 0.13 at most.", "adsorption_energy_eV": {"r²SCAN+rVV10": -0.89, "rev-vdW-DF2": -0.77, "vdW-DF2": -0.52}, "agreement": "The 3 functionals agree on the sign. They span 0.37 eV, or 42% of r²SCAN+rVV10's value.", "lower_product_from_another_start": {"about": "So in r²SCAN+rVV10 the whole adsorbate is at best metastable. The barrier to this wasn't calculated and may be high, and other products may lie lower.", "binding": "It is split into C2H6Si (bonded to the surface's Ru), CH3 (bonded to the surface's Ru) and Cl (bonded to the surface's Al and Ru). Within the adsorbate 1 Si–C and 1 Si–Cl bonds opened.", "energy_from_the_same_zero_eV": {"r²SCAN+rVV10": -2.15, "rev-vdW-DF2": -1.93, "vdW-DF2": -0.53}}, "log10_of_the_desorption_rate_per_s": {"about": "Only an estimate, which takes the binding energy for the barrier. Its prefactor of 1e16 per second is assumed, and could be off by two or three powers of ten. Each 0.1 eV of error in the energy is about another, and r²SCAN+rVV10 mostly binds too strongly, so the true rate is probably higher, and may lie outside the range. A reaction may come first.", "150 °C": {"r²SCAN+rVV10": 5, "range_over_the_functionals": [5, 10]}, "300 °C": {"r²SCAN+rVV10": 8, "range_over_the_functionals": [8, 11]}}, "in_r²SCAN+rVV10": {"geometry": {"about": "A bond here is a distance within 0.4 Å of the sum of two covalent radii, or 0.3 Å with H.", "binding": "Its Cl is bonded to 1 Ru of the surface.", "bonds_to_the_surface": {"adsorbate Cl (which had bonds to 1 Si) to surface Ru": {"ang": [2.57], "bond_index_ICOBI": [0.19]}}, "height_of_its_lowest_Cl_over_the_outermost_Al_and_Ru_ang": 2.68, "its_most_changed_bonds_free_and_adsorbed_ang": {"Si–Cl": [[2.081, 2.125]], "C–H": [[1.091, 1.111], [1.091, 1.094], [1.093, 1.094], [1.091, 1.092]]}, "largest_move_in_the_slab_but_for_H_ang": {"Ru": 0.11}, "shortest_distance_to_its_periodic_images_ang": 5.72}, "parts_of_the_energy_eV": {"straining_the_slab": 0.05, "straining_the_adsorbate": 0.04, "between_its_periodic_images_without_the_slab": 0.0, "joining_the_two_in_those_shapes": -0.98}, "rVV10's_term_within_the_whole_eV": -0.42, "bader_charges_e": {"net_on_the_adsorbate's_atoms": -0.01, "at_its_closest_bonds_before_and_after": {"adsorbate Cl (which had bonds to 1 Si)": [-0.81, -0.78], "surface Ru": [-1.84, -1.66]}}, "dipole_of_the_free_adsorbate_debye": 2.26, "work_function_clean_and_covered_eV": [4.82, 3.67], "d_band_centre_of_the_clean_site_from_the_fermi_level_eV": {"Ru": -0.92}, "other_relaxed_structures": [{"binding": "Its H is near enough to the surface's Ru for a long or partial bond.", "closest_bonds": ["adsorbate H (which had bonds to 1 C) to surface Ru, 2.10 Å"], "energy_from_the_same_zero_eV": -0.65}], "structure": {"about": "In Å, from the slab's nearest atom, with z along the outward normal.", "cell_ang": [[11.907, 0.0, 0.0], [-5.954, 8.42, 0.0], [0.0, 0.0, 27.0]], "adsorbate": ["Si -1.61 -0.61 3.84", "C -1.61 -2.46 3.81", "H -0.82 -2.84 4.46", "H -2.56 -2.86 4.18", "H -1.45 -2.86 2.81", "C -2.00 0.07 5.52", "H -1.22 -0.22 6.23", "H -2.05 1.16 5.50", "H -2.96 -0.30 5.89", "C -0.07 0.14 3.13", "H -0.15 1.22 3.02", "H 0.80 -0.08 3.77", "H 0.17 -0.31 2.15", "Cl -3.25 0.05 2.65"], "nearest_atoms_of_the_slab": ["Ru 0.00 0.00 0.00", "Ru -3.02 0.00 0.09", "Al -1.51 -2.09 -0.06", "Al 1.47 -2.11 -0.03", "Ru -0.03 -4.20 -0.03", "Al -1.51 2.10 -0.05", "Ru -3.00 -4.20 -0.03", "Al 1.47 2.12 -0.03", "Ru 2.96 0.01 -0.02", "Al -4.50 2.12 -0.04", "Al -4.50 -2.11 -0.05", "Ru -6.00 0.01 -0.04"]}}, "as_the_other_functionals_relaxed_it": {"rev-vdW-DF2": {"lattice_longer_by_percent": 0.5, "bond_from_its_Cl_to_Ru_ang": 2.58}, "vdW-DF2": {"lattice_longer_by_percent": 2.7, "binding": "Its Cl is near enough to the surface's Ru for a long or partial bond.", "distance_from_its_Cl_to_Ru_ang": 2.91}}, "orbital_levels_from_the_vacuum_eV": {"about": "An empty level within 1.2 eV of the vacuum is left out.", "r²SCAN+rVV10": {"free_adsorbate": {"highest_filled": -7.3}}}, "runs_below": "They are those on the slab with its adsorbate, and any that ran out of memory. The references' had like inputs, and are left out with their warnings. The first steps were stopped after six on purpose, which the DFT code can call a failure.", "run_times": ["relaxations with a learned potential, and not DFT (78 atoms): 23 s on one shared H100.", "search for poses with the learned potential PET-MAD-S 1.6.0 and D3 (78 atoms): 638 s on 16 vCPUs (Intel Xeon).", "r²SCAN+rVV10 first steps from several poses in the DFT code, 4 runs (78 atoms): 99 to 1,213 s each on 8 vCPUs (AMD EPYC, Intel Xeon).", "r²SCAN+rVV10 relaxation, 5 runs (78 atoms): 51 to 428 s each on 8 vCPUs (AMD EPYC, Intel Xeon).", "r²SCAN+rVV10 single point, 3 runs (78 atoms): 247 to 794 s each on 8 vCPUs (AMD EPYC, Intel Xeon).", "rev-vdW-DF2 relaxation, 2 runs (78 atoms): 304 to 361 s each on 8 vCPUs (Intel Xeon).", "rev-vdW-DF2 single point, 2 runs (78 atoms): 75 to 114 s each on 8 vCPUs (AMD EPYC, Intel Xeon).", "vdW-DF2 relaxation, 2 runs (78 atoms): 204 to 414 s each on 8 vCPUs (AMD EPYC).", "vdW-DF2 single point, 2 runs (78 atoms): 95 to 238 s each on 8 vCPUs (Intel Xeon)."]}